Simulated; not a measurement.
{"formula": "C16H19BrN2O2", "space_group": "P2_1", "property": "spin–orbit splittings at the band edges", "method": {"name": "r²SCAN with spin–orbit coupling", "program": "dft", "known_error": "In our tests on 11 semiconductors with no atom heavier than tellurium, r²SCAN's split-off energies were typically 5% under the measured ones (in Carrier and Wei, arXiv:cond-mat/0403409), while its gaps are usually too narrow, and its spin splittings have had only one test against measurement (Sakano et al., arXiv:1205.3005)."}, "notes": ["The bands, and so the gap, were made self-consistent with spin–orbit coupling, with no atom moved.", "Coordinates of k are in the reciprocal axes of the conventional cell.", "The remaining notes are on the crystal's structure and ground state.", "In a crystal of molecules, the gap in r²SCAN+rVV10 was typically 35 to 45% narrower than by G₀W₀ in our tests."], "values": {"r²SCAN_gap_without_the_coupling_eV": 3.25, "r²SCAN_gap_with_the_coupling_eV": 3.25, "valence_top_at": "zone-boundary point k = (0, 0, 0.5)", "conduction_bottom_at": "near k = (0.46, 0, −0.33)", "valence_spin_splitting_meV": 0, "valence_spin_splitting_coefficient_α_eV_Å": "under 0.05", "conduction_spin_splitting_meV": 0}, "structure": {"cell": {"a": 5.931, "b": 8.648, "c": 14.135, "beta": 99.05}, "sites": [["C", "2a", 0.0143, 0, 0.0405], ["C", "2a", -0.0125, 0.9111, 0.5047], ["C", "2a", 0.0359, 0.5624, 0.2939], ["C", "2a", 0.0133, 0.5894, 0.8805], ["C", "2a", 0.0015, 0.213, 0.7619], ["C", "2a", 0.1597, 0.4983, 0.0383], ["C", "2a", 0.2118, 0.6734, 0.878], ["C", "2a", 0.1962, 0.9474, 0.5784], ["C", "2a", 0.2394, 0.2714, 0.7487], ["C", "2a", 0.3024, 0.8, 0.6248], ["C", "2a", 0.36, 0.5834, 0.0386], ["C", "2a", 0.384, 0.6688, 0.9569], ["C", "2a", 0.3739, 0.0476, 0.5371], ["C", "2a", 0.421, 0.2548, 0.8373], ["C", "2a", 0.4303, 0.1827, 0.605], ["C", "2a", 0.4576, 0.0888, 0.8744], ["H", "2a", -0.0143, 0.1952, 0.8369], ["H", "2a", 0.0436, 0.8411, 0.4485], ["H", "2a", 0.092, 0.5168, 0.527], ["H", "2a", 0.1381, 0.3471, 0.4622], ["H", "2a", 0.1341, 0.7913, 0.2697], ["H", "2a", 0.1689, 0.9334, 0.0398], ["H", "2a", 0.1387, 0.4307, 0.1012], ["H", "2a", 0.1757, 0.7357, 0.6573], ["H", "2a", 0.2319, 0.7415, 0.8157], ["H", "2a", 0.2355, 0.3916, 0.7242], ["H", "2a", 0.3059, 0.0917, 0.4657], ["H", "2a", 0.2975, 0.0427, 0.8926], ["H", "2a", 0.3594, 0.7288, 0.5694], ["H", "2a", 0.3707, 0.33, 0.8927], ["H", "2a", 0.4498, 0.8275, 0.6786], ["H", "2a", 0.4183, 0.8002, 0.1797], ["H", "2a", 0.4724, 0.4825, 0.4692], ["H", "2a", 0.5394, 0.7341, 0.9544], ["H", "2a", 0.4913, 0.5157, 0.1817], ["O", "2a", 0.192, 0.4695, 0.2933], ["O", "2a", 0.4266, 0.7846, 0.3979], ["N", "2a", 0.135, 0.051, 0.6539], ["N", "2a", 0.2893, 0.1731, 0.6703], ["Br", "2a", 0.2237, 0.0991, 0.2268]], "relaxed_in": "r²SCAN+rVV10", "starting_structure": "a measured one from the Crystallography Open Database"}, "ground_state": {"method": "r²SCAN+rVV10", "program": "dft", "energy_above_hull_meV_per_atom": 199, "magnetic_order": "none"}, "notes_on_the_results": {"notes": ["Without the coupling, neither edge is a threefold level that lies clear of the other bands, so no split-off energy is given.", "Spins at the valence edge: the band's two branches lie within 1 meV of each other. Near the zone-boundary point k = (0, 0, 0.5) they have no splitting that is linear in k, or one with a coefficient under 0.05 eV Å.", "Spins at the conduction edge: the band's two branches lie within 1 meV of each other. The edge lies 0.081 Å⁻¹ from the zone-boundary point k = (0.5, 0, −0.5), where time reversal makes them meet, and 1.8 meV lower than the band there. That is more than the splitting, so the edge has been moved by something else, and no linear coefficient describes it.", "The remaining notes are on the crystal's structure and ground state.", "Its volume ends 7% smaller than in the measured structure from which it began. The calculation leaves out thermal and zero-point expansion."]}, "run_times": {"this_property": ["r²SCAN single point, 2 runs (80 atoms): 15 s (16 k-points) and 44 s (60 k-points) on 16 vCPUs (Intel Xeon).", "r²SCAN single point with band energies, 3 runs (80 atoms, 16 k-points): from 34 s (bands at 10 k-points) to 77 s (bands at 63 k-points) on 16 vCPUs (Intel Xeon), summing to 2.9 min.", "r²SCAN+SOC single point with band energies (80 atoms, 16 k-points, with a search for the band edges over many further k-points): 7.5 min on 16 vCPUs (Intel Xeon).", "Together these used 3.1 vCPU-hours."]}}